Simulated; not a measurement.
{"formula": "CuGaSn", "space_group": "R-3m", "property": "relaxed structure and formation energy", "method": {"name": "r²SCAN", "program": "dft", "known_error": "On alloys and other crystals with few anions or none in our tests, it missed measured formation enthalpies by 0.05 eV per atom and volumes by 1.5% on average. Its competing phases and elements may have used any of our builds. Put on one zero, their energies agreed within 0.13 meV per atom in nine of ten, but about one magnetic run in fifty ended in another state."}, "notes": ["A learned potential took the relaxation's first steps, and DFT finished it. No distortion of lower symmetry was looked for, except any that an order of spins or orbitals brings, so the crystal may be unstable against one.", "The values with spin–orbit coupling rest on a further run, with no atom moved. All the others leave it out.", "The hull is built from a list of measured and predicted phases of these elements, in the same method. Most of those were relaxed by a learned potential and then loosely by DFT, which in a few left the potential's cell as it was.", "In our tests the cohesive energies of 22 transition metals missed by 0.4 eV per atom on average, and a compound carries its elements' errors in proportion.", "The states at the Fermi level are averaged over about 0.1 eV.", "The formation energy is relative to fcc Cu, α-Ga and grey Sn.", "Our list of phases has no other structure of this formula, so none was compared.", "r²SCAN puts grey tin, the reference for Sn, about 0.1 eV per atom too far below white tin, the metal (against the real difference in Mehl et al., arXiv:2010.07168). So a metal's formation energy can be about 0.1 eV too high for each Sn atom, as our fit to measured intermetallics also finds, with a wide scatter. That changes its energy above the hull only where elemental Sn is a competing phase."], "values": {"formation_energy_eV_per_atom": 0.011, "energy_above_hull_meV_per_atom": 88, "cohesive_energy_eV_per_atom": 3.32, "band_gap_eV": 0.0, "states_at_fermi_level_per_eV_per_atom": 0.33, "unenhanced_sommerfeld_coefficient_mJ_per_K2_per_mol_of_atoms": 0.78, "density_g_per_cm3": 7.36, "volume_Å3_per_atom": 18.96, "magnetic_order": "none", "formation_energy_with_spin_orbit_eV_per_atom": 0.012, "band_gap_with_spin_orbit_eV": 0.0, "states_at_fermi_level_with_spin_orbit_per_eV_per_atom": 0.33, "dimensions_of_bonding": 3, "is_polar": false, "nearest_neighbours_Å": {"Cu–Ga": 2.47, "Cu–Sn": 2.64}, "neighbours": {"Cu": "4 Ga (1 at 2.47 and 3 at 2.64 Å) and 4 Sn (3 at 2.64 and 1 at 2.85 Å)", "Ga": "4 Cu (1 at 2.47 and 3 at 2.64 Å), 3 Ga at 2.96 Å and 3 Sn at 3.04 Å", "Sn": "4 Cu (3 at 2.64 and 1 at 2.85 Å), 3 Ga at 3.04 Å and 3 Sn at 3.18 Å"}, "lowest_mixture_of_other_formulas": [{"formula": "CuGa", "space_group": "C2/m", "share_of_atoms": 0.667, "formation_energy_eV_per_atom": -0.116, "structure_is_from": "our own calculations"}, {"formula": "Sn", "share_of_atoms": 0.333}], "energy_above_that_mixture_meV_per_atom": 88}, "structure": {"cell": {"a": 4.313, "c": 21.191}, "sites": [["Cu", "6c", 0, 0, 0.2453], ["Ga", "6c", 0, 0, 0.1289], ["Sn", "6c", 0, 0, 0.3798]], "relaxed_in": "r²SCAN", "before_relaxation": {"source": "a calculated one from the Alexandria database", "space_group": "R-3m", "cell": {"a": 4.378, "c": 21.494}, "sites": [["Cu", "6c", 0, 0, 0.2456], ["Ga", "6c", 0, 0, 0.129], ["Sn", "6c", 0, 0, 0.3796]]}}, "notes_on_the_results": {"notes": ["No lower state came from starting with parallel spins."]}, "run_times": {"relaxation_and_ground_state": ["The learned potential PET-MAD, first guess at the structure, which DFT may not use (6 atoms): 9 s on 4 vCPUs (Intel Xeon).", "r²SCAN single point, 5 runs (6 atoms): from 10 s (256 k-points, light settings) to 23 s (864 k-points) on 4 vCPUs (Intel Xeon), summing to 71 s.", "r²SCAN relaxation (6 atoms, 392 k-points, 6 steps): 19 s on 4 vCPUs (Intel Xeon).", "r²SCAN single point with band energies (6 atoms, 500 k-points, bands at 213 k-points): 20 s on 4 vCPUs (Intel Xeon).", "r²SCAN single point with density of states (6 atoms, 196 k-points, 1,568-point k-mesh for the density of states): 14 s on 4 vCPUs (Intel Xeon).", "r²SCAN+SOC single point with density of states (6 atoms, 196 k-points, 1,568-point k-mesh for the density of states): 18 s on 16 vCPUs (Intel Xeon).", "Together these used 14 vCPU-minutes."]}}